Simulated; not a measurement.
{"formula": "Sr2Co2Ge2N", "space_group": "C2/m", "property": "altermagnetism and spin splitting", "method": {"name": "r²SCAN", "program": "dft", "known_error": "Its classing of a given order agreed with a second analysis for all 137 antiferromagnets in our tests, so it is as sure as the calculated order and structure."}, "notes": ["In the calculated order, spins are opposed in half of the Co–Co pairs at 3.08 Å and in all at 3.54 Å. The real crystal's pattern can be another.", "The remaining notes are on the crystal's structure and ground state.", "r²SCAN can give a metal moments that are too large, or that the real one lacks, and can choose the wrong order.", "r²SCAN puts the magnetic metals Cr, Fe and Co too low in energy beside many of their compounds, so this crystal's energy above the hull may be too high."], "caution": "The crystal's structure or ground state is in some doubt; see the notes after the results.", "values": {"is_altermagnet": false, "largest_spin_moment_within_a_sphere_μB": 1.19}, "structure": {"cell": {"a": 11.904, "b": 4.019, "c": 7.208, "beta": 130.35}, "sites": [["Sr", "4i", 0.4448, 0, 0.1874], ["Co", "4i", 0.1791, 0, 0.2891], ["Ge", "4i", 0.1865, 0, 0.6249], ["N", "2a", 0, 0, 0]], "relaxed_in": "r²SCAN", "starting_structure": "a calculated one from the Alexandria database"}, "ground_state": {"method": "r²SCAN", "program": "dft", "energy_above_hull_meV_per_atom": 18, "magnetic_order": "antiferromagnetic"}, "notes_on_the_results": {"notes": ["It isn't an altermagnet, since a translation takes one spin's atoms to the other's, which makes the two spins' bands the same at every k-point. None of the orders that were searched is one.", "The remaining notes are on the crystal's structure and ground state.", "In its magnetic order, a distortion strains the crystal by up to 0.6% and shifts atoms by up to 0.03 Å, which is averaged out in the structure that is given."]}}